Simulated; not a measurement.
{"series": "ZrO2 with n Ti on cation sites, in a cell of 32 formula units, as a (001) film at -2% strain", "what_changes": "the number n", "about": "These values are gathered from the members' own records, and the series may have further members that aren't given here. A pair of members is compared in the methods that have both. The methods disagree on it if two put it in opposite orders, each by more than any stated margin, and it's otherwise too close to tell if one is within that margin. Signs are counted likewise. A percentage is null where the mean size is within the margin. Agreement between methods doesn't show that they're right.", "quantities": [{"quantity": "the monoclinic (P2₁/c) phase's energy over that of the polar phase in the film's named orientation, in meV per formula unit", "methods_and_checks": ["DFT, from structures that the learned potential PET-MAD proposed. Each semilocal functional has its own relaxations, and any other method is a single point on those of r²SCAN+rVV10. A film is a bulk cell, strained from its own composition's stress-free polar phase. This phase takes its lowest orientation on that plane in r²SCAN+rVV10, while the polar one that it's set against isn't turned. The other methods mostly keep that orientation, which needn't be their lowest. The nearest checks against measurements follow, for r²SCAN+rVV10. The tetragonal phase's energy over the monoclinic's at 0 K, against the heats of that change in hot HfO2 and ZrO2: 28% too high on 2 values (mark 30%); the change is 98% off. This missed our marks. Whether the dopants with which one lab found a high remanent polarisation (Y, La, Sr, Ba, Nd, Sm and Er) favour polar over monoclinic HfO2, at 6.25%, more than those with a low one (Al, Ga, In, Mg, Co and Ni): 42 of 42 pairs go the right way. This met our marks. The order within either group wasn't tested. Which way HfO2's phases move with more Y, Sr, Ba, Mg or Ce, against experiment: 5 of 6 go the right way. This met our marks. The wrong one is Mg's."], "members": [{"member": "n = 0 (Zr32O64)", "r²SCAN+rVV10": -26.5, "r²SCAN": -41.6, "PBEsol": -42.6, "LDA": -28.9, "HSE06": -49.4, "RPA@r²SCAN": -27.8}, {"member": "n = 2 (Zr30Ti2O64)", "r²SCAN+rVV10": -31.2, "r²SCAN": -45.5, "PBEsol": -47.2, "LDA": -33.7, "HSE06": -54.4}, {"member": "n = 4 (Zr28Ti4O64)", "r²SCAN+rVV10": -33.9, "r²SCAN": -46.4, "PBEsol": -50.0, "LDA": -37.4, "HSE06": -56.4}], "agreement": {"margin": 2.0, "all methods": {"on_each_member's_sign": {"agree": 3, "disagree": 0}, "on_each_pair's_order": {"agree": 2, "disagree": 0, "too_close_to_tell": 1}}, "r²SCAN against r²SCAN+rVV10": {"on_each_member's_sign": {"agree": 3, "disagree": 0}, "on_each_pair's_order": {"agree": 2, "disagree": 0, "too_close_to_tell": 1}, "mean_difference": -14.0, "mean_absolute_difference_as_percent_of_the_mean_size": 45.7, "mean_absolute_difference_in_changes_between_members_as_percent_of_their_mean_size": 35.1}, "PBEsol against r²SCAN+rVV10": {"on_each_member's_sign": {"agree": 3, "disagree": 0}, "on_each_pair's_order": {"agree": 3, "disagree": 0}, "mean_difference": -16.1, "mean_absolute_difference_as_percent_of_the_mean_size": 52.6, "mean_absolute_difference_in_changes_between_members_as_percent_of_their_mean_size": 1.4}, "LDA against r²SCAN+rVV10": {"on_each_member's_sign": {"agree": 3, "disagree": 0}, "on_each_pair's_order": {"agree": 3, "disagree": 0}, "mean_difference": -2.8, "mean_absolute_difference_as_percent_of_the_mean_size": 9.2, "mean_absolute_difference_in_changes_between_members_as_percent_of_their_mean_size": 14.9}, "HSE06 against r²SCAN+rVV10": {"on_each_member's_sign": {"agree": 3, "disagree": 0}, "on_each_pair's_order": {"agree": 2, "disagree": 0, "too_close_to_tell": 1}, "mean_difference": -22.9, "mean_absolute_difference_as_percent_of_the_mean_size": 74.9, "mean_absolute_difference_in_changes_between_members_as_percent_of_their_mean_size": 9.5}}}, {"quantity": "the tetragonal (P4₂/nmc) phase's energy over that of the polar phase in the film's named orientation, in meV per formula unit", "methods_and_checks": ["DFT, from structures that the learned potential PET-MAD proposed. Each semilocal functional has its own relaxations, and any other method is a single point on those of r²SCAN+rVV10. A film is a bulk cell, strained from its own composition's stress-free polar phase. This phase takes its lowest orientation on that plane in r²SCAN+rVV10, while the polar one that it's set against isn't turned. The other methods mostly keep that orientation, which needn't be their lowest. The nearest checks against measurements follow, for r²SCAN+rVV10. The tetragonal phase's energy over the monoclinic's at 0 K, against the heats of that change in hot HfO2 and ZrO2: 28% too high on 2 values (mark 30%); the change is 98% off. This missed our marks. Whether the dopants with which one lab found a high remanent polarisation (Y, La, Sr, Ba, Nd, Sm and Er) favour polar over monoclinic HfO2, at 6.25%, more than those with a low one (Al, Ga, In, Mg, Co and Ni): 42 of 42 pairs go the right way. This met our marks. The order within either group wasn't tested. Which way HfO2's phases move with more Y, Sr, Ba, Mg or Ce, against experiment: 5 of 6 go the right way. This met our marks. The wrong one is Mg's."], "members": [{"member": "n = 0 (Zr32O64)", "r²SCAN+rVV10": 18.0, "r²SCAN": 23.3, "PBEsol": 15.4, "LDA": -4.6, "HSE06": 22.2, "RPA@r²SCAN": 14.2}, {"member": "n = 2 (Zr30Ti2O64)", "r²SCAN+rVV10": 12.3, "r²SCAN": 14.8, "PBEsol": 11.6, "LDA": 0.9, "HSE06": 11.1}, {"member": "n = 4 (Zr28Ti4O64)", "r²SCAN+rVV10": 14.0, "r²SCAN": 12.5, "PBEsol": 14.6, "LDA": 3.9, "HSE06": 6.9}], "agreement": {"margin": 2.0, "all methods": {"on_each_member's_sign": {"agree": 1, "disagree": 1, "too_close_to_tell": 1}, "on_each_pair's_order": {"agree": 0, "disagree": 3}}, "r²SCAN against r²SCAN+rVV10": {"on_each_member's_sign": {"agree": 3, "disagree": 0}, "on_each_pair's_order": {"agree": 2, "disagree": 0, "too_close_to_tell": 1}, "mean_difference": 2.1, "mean_absolute_difference_as_percent_of_the_mean_size": 21.0, "mean_absolute_difference_in_changes_between_members_as_percent_of_their_mean_size": 119.3}, "PBEsol against r²SCAN+rVV10": {"on_each_member's_sign": {"agree": 3, "disagree": 0}, "on_each_pair's_order": {"agree": 1, "disagree": 0, "too_close_to_tell": 2}, "mean_difference": -0.9, "mean_absolute_difference_as_percent_of_the_mean_size": 8.8, "mean_absolute_difference_in_changes_between_members_as_percent_of_their_mean_size": 56.1}, "LDA against r²SCAN+rVV10": {"on_each_member's_sign": {"agree": 1, "disagree": 1, "too_close_to_tell": 1}, "on_each_pair's_order": {"agree": 0, "disagree": 2, "too_close_to_tell": 1}, "mean_difference": -14.7, "mean_absolute_difference_as_percent_of_the_mean_size": 99.5, "mean_absolute_difference_in_changes_between_members_as_percent_of_their_mean_size": 219.3}, "HSE06 against r²SCAN+rVV10": {"on_each_member's_sign": {"agree": 3, "disagree": 0}, "on_each_pair's_order": {"agree": 2, "disagree": 0, "too_close_to_tell": 1}, "mean_difference": -1.37, "mean_absolute_difference_as_percent_of_the_mean_size": 28.2, "mean_absolute_difference_in_changes_between_members_as_percent_of_their_mean_size": 198.2}}}, {"quantity": "the best-oriented polar phase's energy over that of the polar phase in the film's named orientation, in meV per formula unit", "methods_and_checks": ["DFT, from structures that the learned potential PET-MAD proposed. Each semilocal functional has its own relaxations, and any other method is a single point on those of r²SCAN+rVV10. A film is a bulk cell, strained from its own composition's stress-free polar phase. This phase takes its lowest orientation on that plane in r²SCAN+rVV10, while the polar one that it's set against isn't turned. The other methods mostly keep that orientation, which needn't be their lowest. The nearest checks against measurements follow, for r²SCAN+rVV10. The tetragonal phase's energy over the monoclinic's at 0 K, against the heats of that change in hot HfO2 and ZrO2: 28% too high on 2 values (mark 30%); the change is 98% off. This missed our marks. Whether the dopants with which one lab found a high remanent polarisation (Y, La, Sr, Ba, Nd, Sm and Er) favour polar over monoclinic HfO2, at 6.25%, more than those with a low one (Al, Ga, In, Mg, Co and Ni): 42 of 42 pairs go the right way. This met our marks. The order within either group wasn't tested. Which way HfO2's phases move with more Y, Sr, Ba, Mg or Ce, against experiment: 5 of 6 go the right way. This met our marks. The wrong one is Mg's."], "members": [{"member": "n = 0 (Zr32O64)", "r²SCAN+rVV10": -23.3, "r²SCAN": -21.9, "PBEsol": -22.2, "LDA": -24.1, "HSE06": -19.8, "RPA@r²SCAN": -14.3}, {"member": "n = 2 (Zr30Ti2O64)", "r²SCAN+rVV10": -18.8, "r²SCAN": -14.6, "PBEsol": -18.9, "LDA": -22.0, "HSE06": -17.6}, {"member": "n = 4 (Zr28Ti4O64)", "r²SCAN+rVV10": -14.1, "r²SCAN": -6.4, "PBEsol": -15.8, "LDA": -21.2, "HSE06": -16.7}], "agreement": {"margin": 2.0, "all methods": {"on_each_member's_sign": {"agree": 3, "disagree": 0}, "on_each_pair's_order": {"agree": 2, "disagree": 0, "too_close_to_tell": 1}}, "r²SCAN against r²SCAN+rVV10": {"on_each_member's_sign": {"agree": 3, "disagree": 0}, "on_each_pair's_order": {"agree": 3, "disagree": 0}, "mean_difference": 4.43, "mean_absolute_difference_as_percent_of_the_mean_size": 23.7, "mean_absolute_difference_in_changes_between_members_as_percent_of_their_mean_size": 68.5}, "PBEsol against r²SCAN+rVV10": {"on_each_member's_sign": {"agree": 3, "disagree": 0}, "on_each_pair's_order": {"agree": 3, "disagree": 0}, "mean_difference": -0.233, "mean_absolute_difference_as_percent_of_the_mean_size": 5.2, "mean_absolute_difference_in_changes_between_members_as_percent_of_their_mean_size": 30.4}, "LDA against r²SCAN+rVV10": {"on_each_member's_sign": {"agree": 3, "disagree": 0}, "on_each_pair's_order": {"agree": 2, "disagree": 0, "too_close_to_tell": 1}, "mean_difference": -3.7, "mean_absolute_difference_as_percent_of_the_mean_size": 19.8, "mean_absolute_difference_in_changes_between_members_as_percent_of_their_mean_size": 68.5}, "HSE06 against r²SCAN+rVV10": {"on_each_member's_sign": {"agree": 3, "disagree": 0}, "on_each_pair's_order": {"agree": 2, "disagree": 0, "too_close_to_tell": 1}, "mean_difference": 0.7, "mean_absolute_difference_as_percent_of_the_mean_size": 13.0, "mean_absolute_difference_in_changes_between_members_as_percent_of_their_mean_size": 66.3}}}, {"quantity": "the polar phase's gap, in eV", "methods_and_checks": ["DFT, from structures that the learned potential PET-MAD proposed. Each semilocal functional has its own relaxations, and any other method is a single point on those of r²SCAN+rVV10. A film is a bulk cell, strained from its own composition's stress-free polar phase. The gap counts a defect's level. The nearest checks against measurements follow. The HSE06 gap, against a film of Hf0.5Zr0.5O2: 6% too high on 1 value (mark 10%). This met our marks."], "members": [{"member": "n = 0 (Zr32O64)", "r²SCAN+rVV10": 4.37, "r²SCAN": 4.37, "PBEsol": 3.82, "LDA": 3.86, "HSE06": 5.49, "G₀W₀@r²SCAN": 5.78}, {"member": "n = 2 (Zr30Ti2O64)", "r²SCAN+rVV10": 3.46, "r²SCAN": 3.44, "PBEsol": 3.06, "LDA": 3.08, "HSE06": 4.73}, {"member": "n = 4 (Zr28Ti4O64)", "r²SCAN+rVV10": 3.37, "r²SCAN": 3.35, "PBEsol": 2.98, "LDA": 3.0, "HSE06": 4.63}], "agreement": {"margin": 0.03, "all methods": {"on_each_member's_sign": {"agree": 3, "disagree": 0}, "on_each_pair's_order": {"agree": 3, "disagree": 0}}, "r²SCAN against r²SCAN+rVV10": {"on_each_member's_sign": {"agree": 3, "disagree": 0}, "on_each_pair's_order": {"agree": 3, "disagree": 0}, "mean_difference": -0.0133, "mean_absolute_difference_as_percent_of_the_mean_size": 0.4, "mean_absolute_difference_in_changes_between_members_as_percent_of_their_mean_size": 2.0}, "PBEsol against r²SCAN+rVV10": {"on_each_member's_sign": {"agree": 3, "disagree": 0}, "on_each_pair's_order": {"agree": 3, "disagree": 0}, "mean_difference": -0.447, "mean_absolute_difference_as_percent_of_the_mean_size": 12.0, "mean_absolute_difference_in_changes_between_members_as_percent_of_their_mean_size": 16.0}, "LDA against r²SCAN+rVV10": {"on_each_member's_sign": {"agree": 3, "disagree": 0}, "on_each_pair's_order": {"agree": 3, "disagree": 0}, "mean_difference": -0.42, "mean_absolute_difference_as_percent_of_the_mean_size": 11.3, "mean_absolute_difference_in_changes_between_members_as_percent_of_their_mean_size": 14.0}, "HSE06 against r²SCAN+rVV10": {"on_each_member's_sign": {"agree": 3, "disagree": 0}, "on_each_pair's_order": {"agree": 3, "disagree": 0}, "mean_difference": 1.22, "mean_absolute_difference_as_percent_of_the_mean_size": 32.6, "mean_absolute_difference_in_changes_between_members_as_percent_of_their_mean_size": 15.0}}}, {"quantity": "the barrier to uniform reversal by the tetragonal structure, in meV per formula unit", "methods_and_checks": ["DFT, from structures that the learned potential PET-MAD proposed. Each semilocal functional has its own relaxations, and any other method is a single point on those of r²SCAN+rVV10. A film is a bulk cell, strained from its own composition's stress-free polar phase. A barrier is its top over the starting state, so it leaves out the larger climb from any lower structure on the way. Barriers have no measured values. The nearest checks against measurements follow, for r²SCAN+rVV10. The steepest slope of a uniform reversal's energy against its polarisation, on the route where it's least, against the coercive fields along c of (111) HfO2 films with Ce, Y or Zr: 7.7 times as large on 5 values (mark 50%). This missed our marks. Films switch by nuclei and moving walls."], "members": [{"member": "n = 0 (Zr32O64)", "r²SCAN+rVV10": 46.6, "r²SCAN": 45.4, "PBEsol": 43.5, "LDA": 38.8, "HSE06": 42.7, "RPA@r²SCAN": 47.1}, {"member": "n = 2 (Zr30Ti2O64)", "r²SCAN+rVV10": 46.6, "r²SCAN": 44.5, "PBEsol": 44.2, "LDA": 41.8, "HSE06": 40.8}, {"member": "n = 4 (Zr28Ti4O64)", "r²SCAN+rVV10": 53.8, "r²SCAN": 51.3, "PBEsol": 51.5, "LDA": 44.8, "HSE06": 46.9}], "agreement": {"margin": 2.0, "all methods": {"on_each_member's_sign": {"agree": 3, "disagree": 0}, "on_each_pair's_order": {"agree": 2, "disagree": 0, "too_close_to_tell": 1}}, "r²SCAN against r²SCAN+rVV10": {"on_each_member's_sign": {"agree": 3, "disagree": 0}, "on_each_pair's_order": {"agree": 2, "disagree": 0, "too_close_to_tell": 1}, "mean_difference": -1.93, "mean_absolute_difference_as_percent_of_the_mean_size": 3.9, "mean_absolute_difference_in_changes_between_members_as_percent_of_their_mean_size": 18.1}, "PBEsol against r²SCAN+rVV10": {"on_each_member's_sign": {"agree": 3, "disagree": 0}, "on_each_pair's_order": {"agree": 2, "disagree": 0, "too_close_to_tell": 1}, "mean_difference": -2.6, "mean_absolute_difference_as_percent_of_the_mean_size": 5.3, "mean_absolute_difference_in_changes_between_members_as_percent_of_their_mean_size": 11.1}, "LDA against r²SCAN+rVV10": {"on_each_member's_sign": {"agree": 3, "disagree": 0}, "on_each_pair's_order": {"agree": 2, "disagree": 0, "too_close_to_tell": 1}, "mean_difference": -7.2, "mean_absolute_difference_as_percent_of_the_mean_size": 14.7, "mean_absolute_difference_in_changes_between_members_as_percent_of_their_mean_size": 58.3}, "HSE06 against r²SCAN+rVV10": {"on_each_member's_sign": {"agree": 3, "disagree": 0}, "on_each_pair's_order": {"agree": 2, "disagree": 0, "too_close_to_tell": 1}, "mean_difference": -5.53, "mean_absolute_difference_as_percent_of_the_mean_size": 11.3, "mean_absolute_difference_in_changes_between_members_as_percent_of_their_mean_size": 41.7}}}, {"quantity": "the barrier to uniform reversal across the cation planes, in meV per formula unit", "methods_and_checks": ["DFT, from structures that the learned potential PET-MAD proposed. Each semilocal functional has its own relaxations, and any other method is a single point on those of r²SCAN+rVV10. A film is a bulk cell, strained from its own composition's stress-free polar phase. A barrier is its top over the starting state, so it leaves out the larger climb from any lower structure on the way. Barriers have no measured values. The nearest checks against measurements follow, for r²SCAN+rVV10. The steepest slope of a uniform reversal's energy against its polarisation, on the route where it's least, against the coercive fields along c of (111) HfO2 films with Ce, Y or Zr: 7.7 times as large on 5 values (mark 50%). This missed our marks. Films switch by nuclei and moving walls."], "members": [{"member": "n = 0 (Zr32O64)", "note": "Its own record lists a doubt. In LDA the band across the cation planes settled on another way than in r²SCAN+rVV10, so its top (114.5 meV per formula unit) isn't counted as this route's barrier.", "r²SCAN+rVV10": 123.2, "r²SCAN": 132.4, "PBEsol": 130.0, "HSE06": 152.2, "RPA@r²SCAN": 143.8}, {"member": "n = 2 (Zr30Ti2O64)", "note": "Its own record lists a doubt. In LDA the band across the cation planes settled on another way than in r²SCAN+rVV10, so its top (101.4 meV per formula unit) isn't counted as this route's barrier.", "r²SCAN+rVV10": 102.0, "r²SCAN": 113.0, "PBEsol": 103.8, "HSE06": 129.9}, {"member": "n = 4 (Zr28Ti4O64)", "r²SCAN+rVV10": 85.2, "r²SCAN": 95.2, "PBEsol": 87.8, "LDA": 87.4, "HSE06": 109.4}], "agreement": {"margin": 2.0, "all methods": {"on_each_member's_sign": {"agree": 3, "disagree": 0}, "on_each_pair's_order": {"agree": 3, "disagree": 0}}, "r²SCAN against r²SCAN+rVV10": {"on_each_member's_sign": {"agree": 3, "disagree": 0}, "on_each_pair's_order": {"agree": 3, "disagree": 0}, "mean_difference": 10.1, "mean_absolute_difference_as_percent_of_the_mean_size": 9.7, "mean_absolute_difference_in_changes_between_members_as_percent_of_their_mean_size": 4.7}, "PBEsol against r²SCAN+rVV10": {"on_each_member's_sign": {"agree": 3, "disagree": 0}, "on_each_pair's_order": {"agree": 3, "disagree": 0}, "mean_difference": 3.73, "mean_absolute_difference_as_percent_of_the_mean_size": 3.6, "mean_absolute_difference_in_changes_between_members_as_percent_of_their_mean_size": 13.2}, "HSE06 against r²SCAN+rVV10": {"on_each_member's_sign": {"agree": 3, "disagree": 0}, "on_each_pair's_order": {"agree": 3, "disagree": 0}, "mean_difference": 27.0, "mean_absolute_difference_as_percent_of_the_mean_size": 26.1, "mean_absolute_difference_in_changes_between_members_as_percent_of_their_mean_size": 12.6}}}, {"quantity": "the barrier on the lowest free path found, in meV per formula unit", "methods_and_checks": ["DFT, from structures that the learned potential PET-MAD proposed. Each semilocal functional has its own relaxations, and any other method is a single point on those of r²SCAN+rVV10. A film is a bulk cell, strained from its own composition's stress-free polar phase. A barrier is its top over the starting state, so it leaves out the larger climb from any lower structure on the way. On a free path the rows of atoms needn't reverse in step, so its barrier depends on the cell's size. The main method is r²SCAN+rVV10. The other methods have only the saddle that is highest in the main one. Barriers have no measured values. The nearest checks against measurements follow, for r²SCAN+rVV10. The steepest slope of a uniform reversal's energy against its polarisation, on the route where it's least, against the coercive fields along c of (111) HfO2 films with Ce, Y or Zr: 7.7 times as large on 5 values (mark 50%). This missed our marks. Films switch by nuclei and moving walls."], "members": [{"member": "n = 0 (Zr32O64)", "note": "Its own record lists a doubt. In PET-MAD the free path passes through a structure 31 meV per formula unit below both polar states. The barrier that is given counts from the start, and the climb out of that structure is larger.", "r²SCAN+rVV10": 27.7, "r²SCAN": 27.8, "PBEsol": 25.8, "LDA": 29.5, "HSE06": 31.3}, {"member": "n = 2 (Zr30Ti2O64)", "note": "Its own record lists a doubt. In PET-MAD the free path passes through a structure 43 meV per formula unit below both polar states. The barrier that is given counts from the start, and the climb out of that structure is larger.", "r²SCAN+rVV10": 26.1, "r²SCAN": 27.9, "PBEsol": 25.6, "LDA": 27.2, "HSE06": 31.5}, {"member": "n = 4 (Zr28Ti4O64)", "note": "Its own record lists a doubt. In PET-MAD the free path passes through a structure 49 meV per formula unit below both polar states. The barrier that is given counts from the start, and the climb out of that structure is larger.", "r²SCAN+rVV10": 20.7, "r²SCAN": 22.2, "PBEsol": 18.6, "LDA": 21.6, "HSE06": 24.7}], "agreement": {"margin": 2.0, "all methods": {"on_each_member's_sign": {"agree": 3, "disagree": 0}, "on_each_pair's_order": {"agree": 2, "disagree": 0, "too_close_to_tell": 1}}, "r²SCAN against r²SCAN+rVV10": {"on_each_member's_sign": {"agree": 3, "disagree": 0}, "on_each_pair's_order": {"agree": 2, "disagree": 0, "too_close_to_tell": 1}, "mean_difference": 1.13, "mean_absolute_difference_as_percent_of_the_mean_size": 4.6, "mean_absolute_difference_in_changes_between_members_as_percent_of_their_mean_size": 24.3}, "PBEsol against r²SCAN+rVV10": {"on_each_member's_sign": {"agree": 3, "disagree": 0}, "on_each_pair's_order": {"agree": 2, "disagree": 0, "too_close_to_tell": 1}, "mean_difference": -1.5, "mean_absolute_difference_as_percent_of_the_mean_size": 6.0, "mean_absolute_difference_in_changes_between_members_as_percent_of_their_mean_size": 22.9}, "LDA against r²SCAN+rVV10": {"on_each_member's_sign": {"agree": 3, "disagree": 0}, "on_each_pair's_order": {"agree": 2, "disagree": 0, "too_close_to_tell": 1}, "mean_difference": 1.27, "mean_absolute_difference_as_percent_of_the_mean_size": 5.1, "mean_absolute_difference_in_changes_between_members_as_percent_of_their_mean_size": 12.9}, "HSE06 against r²SCAN+rVV10": {"on_each_member's_sign": {"agree": 3, "disagree": 0}, "on_each_pair's_order": {"agree": 2, "disagree": 0, "too_close_to_tell": 1}, "mean_difference": 4.33, "mean_absolute_difference_as_percent_of_the_mean_size": 17.4, "mean_absolute_difference_in_changes_between_members_as_percent_of_their_mean_size": 25.7}}}, {"quantity": "the polarisation that reverses by the tetragonal structure, in μC/cm²", "methods_and_checks": ["DFT, from structures that the learned potential PET-MAD proposed. Each semilocal functional has its own relaxations, and any other method is a single point on those of r²SCAN+rVV10. A film is a bulk cell, strained from its own composition's stress-free polar phase. The nearest checks against measurements follow, for r²SCAN+rVV10. The polarisation by the tetragonal route, against spontaneous ones inferred from Y-doped HfO2 films: 12% off on 3 values (mark 20%). This met our marks. That polarisation, against √3 times the remanent one of (111) HfO2 films with Ce, Y or Zr: 2.1 times as large on 5 values (mark 20%); the changes are 46% off; 2 of 2 go the right way. This missed our marks. A remanent value counts only the part of a film that is polar and switches."], "members": [{"member": "n = 0 (Zr32O64)", "r²SCAN+rVV10": 60.7, "r²SCAN": 59.1, "PBEsol": 61.0, "LDA": 62.0}, {"member": "n = 2 (Zr30Ti2O64)", "r²SCAN+rVV10": 61.4, "r²SCAN": 59.3, "PBEsol": 62.0, "LDA": 63.2}, {"member": "n = 4 (Zr28Ti4O64)", "r²SCAN+rVV10": 62.3, "r²SCAN": 59.2, "PBEsol": 63.1, "LDA": 64.7}], "agreement": {"margin": 0.3, "all methods": {"on_each_member's_sign": {"agree": 3, "disagree": 0}, "on_each_pair's_order": {"agree": 0, "disagree": 0, "too_close_to_tell": 3}}, "r²SCAN against r²SCAN+rVV10": {"on_each_member's_sign": {"agree": 3, "disagree": 0}, "on_each_pair's_order": {"agree": 0, "disagree": 0, "too_close_to_tell": 3}, "mean_difference": -2.27, "mean_absolute_difference_as_percent_of_the_mean_size": 3.7, "mean_absolute_difference_in_changes_between_members_as_percent_of_their_mean_size": 93.7}, "PBEsol against r²SCAN+rVV10": {"on_each_member's_sign": {"agree": 3, "disagree": 0}, "on_each_pair's_order": {"agree": 3, "disagree": 0}, "mean_difference": 0.567, "mean_absolute_difference_as_percent_of_the_mean_size": 0.9, "mean_absolute_difference_in_changes_between_members_as_percent_of_their_mean_size": 31.3}, "LDA against r²SCAN+rVV10": {"on_each_member's_sign": {"agree": 3, "disagree": 0}, "on_each_pair's_order": {"agree": 3, "disagree": 0}, "mean_difference": 1.83, "mean_absolute_difference_as_percent_of_the_mean_size": 3.0, "mean_absolute_difference_in_changes_between_members_as_percent_of_their_mean_size": 68.8}}}, {"quantity": "the polarisation that reverses across the cation planes, in μC/cm²", "methods_and_checks": ["DFT, from structures that the learned potential PET-MAD proposed. Each semilocal functional has its own relaxations, and any other method is a single point on those of r²SCAN+rVV10. A film is a bulk cell, strained from its own composition's stress-free polar phase. The nearest checks against measurements follow, for r²SCAN+rVV10. The polarisation by the tetragonal route, against spontaneous ones inferred from Y-doped HfO2 films: 12% off on 3 values (mark 20%). This met our marks. That polarisation, against √3 times the remanent one of (111) HfO2 films with Ce, Y or Zr: 2.1 times as large on 5 values (mark 20%); the changes are 46% off; 2 of 2 go the right way. This missed our marks. A remanent value counts only the part of a film that is polar and switches."], "members": [{"member": "n = 0 (Zr32O64)", "r²SCAN+rVV10": 64.4, "r²SCAN": 65.3, "PBEsol": 64.7, "LDA": 65.6}, {"member": "n = 2 (Zr30Ti2O64)", "r²SCAN+rVV10": 64.5, "r²SCAN": 65.8, "PBEsol": 64.5, "LDA": 65.3}, {"member": "n = 4 (Zr28Ti4O64)", "r²SCAN+rVV10": 64.7, "r²SCAN": 66.9, "PBEsol": 64.5, "LDA": 65.1}], "agreement": {"margin": 0.3, "all methods": {"on_each_member's_sign": {"agree": 3, "disagree": 0}, "on_each_pair's_order": {"agree": 0, "disagree": 1, "too_close_to_tell": 2}}, "r²SCAN against r²SCAN+rVV10": {"on_each_member's_sign": {"agree": 3, "disagree": 0}, "on_each_pair's_order": {"agree": 0, "disagree": 0, "too_close_to_tell": 3}, "mean_difference": 1.47, "mean_absolute_difference_as_percent_of_the_mean_size": 2.3, "mean_absolute_difference_in_changes_between_members_as_percent_of_their_mean_size": null}, "PBEsol against r²SCAN+rVV10": {"on_each_member's_sign": {"agree": 3, "disagree": 0}, "on_each_pair's_order": {"agree": 0, "disagree": 0, "too_close_to_tell": 3}, "mean_difference": 0.0333, "mean_absolute_difference_as_percent_of_the_mean_size": 0.3, "mean_absolute_difference_in_changes_between_members_as_percent_of_their_mean_size": null}, "LDA against r²SCAN+rVV10": {"on_each_member's_sign": {"agree": 3, "disagree": 0}, "on_each_pair's_order": {"agree": 0, "disagree": 0, "too_close_to_tell": 3}, "mean_difference": 0.8, "mean_absolute_difference_as_percent_of_the_mean_size": 1.2, "mean_absolute_difference_in_changes_between_members_as_percent_of_their_mean_size": null}}}]}